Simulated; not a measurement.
{"formula": "BaLa2VN4", "space_group": "Cmcm", "property": "magnetic ordering temperature, exchange couplings and magnons", "method": {"name": "r²SCAN linear response, with a classical Monte Carlo", "program": "The DFT code and UppASD 6.0.2"}, "notes": ["The spins are turned slightly, with all the electrons free to relax, and the energy is mapped on E = −Σ J e·e over pairs of unit vectors, so a positive J favours parallel spins.", "The Curie–Weiss temperature is much rougher than an ordering temperature, and can have the wrong sign where couplings compete.", "A coupling's neighbours are the number of such pairs that an atom of its first site has, on average."], "caution": "Some of these results are doubtful; see the notes after them.", "values": {"curie_temperature_K": 49, "mean_field_temperature_K": 117, "curie_weiss_temperature_K": 117, "model_keeps_the_order": true, "magnon_bandwidth_meV": 219, "mean_spins_with_what_they_induce_μB": {"V": 0.43}, "chief_couplings": [{"pair": "V–V", "distance_Å": 3.58, "neighbours": 2, "J_meV": 10.6}, {"pair": "V–V", "distance_Å": 6.72, "neighbours": 4, "J_meV": 0.5}, {"pair": "V–V", "distance_Å": 7.16, "neighbours": 2, "J_meV": 3.3}, {"pair": "V–V", "distance_Å": 8.34, "neighbours": 4, "J_meV": 0.26}]}, "structure": {"cell": {"a": 3.579, "b": 12.758, "c": 12.47}, "sites": [["Ba", "4c", 0, 0.09, 0.25], ["La", "8f", 0, 0.3697, 0.0411], ["V", "4c", 0, 0.8193, 0.25], ["N", "4a", 0, 0, 0], ["N", "4c", 0, 0.3897, 0.25], ["N", "8f", 0, 0.2592, 0.6328]], "relaxed_in": "r²SCAN", "starting_structure": "a calculated one from the Alexandria database"}, "ground_state": {"method": "r²SCAN", "program": "dft", "energy_above_hull_meV_per_atom": 86, "magnetic_order": "ferromagnetic", "kind_of_order_is_decided_in_this_method": false}, "notes_on_the_results": {"notes": ["No d or f shell in it has a moment of over 0.25 μB, so the model takes the atoms with the largest moments for its spins. Such moments needn't act as rigid spins, so its temperatures may be far off.", "In this calculation it is a metal.", "All of one atom's couplings add up to: V +30.3 meV. The model fades them out between 12 and 24 Å, and each sum is of the faded ones, though the chief couplings are given whole.", "In the model this order is stable against every small turn, so no spiral, canting or other order lies lower.", "In one direction its order has next to no stiffness, since its layers or chains are hardly coupled or since couplings cancel, and a lone layer or chain of such spins never quite orders. So the Monte Carlo's figure is only an estimate: the temperature at which the order spreads across the finite sample that was simulated, or across one of its layers. Whether and where the real crystal orders would depend on its anisotropy and on quantum fluctuations, which are left out.", "The magnons are from linear spin-wave theory without anisotropy, and the stiffness D of ħω = Dq² is 314 meV Å², the geometric mean of three principal values that run from 99 to 1500. That is an exchange stiffness A of 0.38 pJ/m. But the long waves depend too much on distant couplings for that to be given as a value. The higher magnons would be broadened by the electrons' spin flips. The model holds these small moments at a fixed size, so its magnons may be far off.", "The response is on a k-mesh of 324 points, with a smearing of 0.1 eV.", "Moments this small change their size as they turn, which the model leaves out, so the temperatures may be wrong by a factor of two or more.", "A metal's distant couplings converge slowly. In our test on 142 metals of up to 16 atoms, by the force theorem, a k-mesh 1.5 times as fine, with the couplings faded out by 36 Å, changed the mean-field temperature by a median 1%. It changed those stiffnesses and magnon speeds that we would give as values by a median 3%, and one in ten by over 14%, and it reversed the order's stability against small turns in 9 of the metals.", "The remaining notes are on the crystal's structure and ground state.", "The magnetic order is undecided, since the lowest states are too close to rank with confidence. DFT often gives a metal weak moments that the real one lacks, so this one's may not be real."]}, "run_times": {"this_property": ["r²SCAN single point (16 atoms, 80 k-points, spin-polarised, light settings): 25 s on 4 vCPUs (Intel Xeon).", "r²SCAN single point with exchange couplings (16 atoms, 324 k-points, spin-polarised): 12 min on 8 vCPUs (Intel Xeon).", "UppASD, classical Heisenberg Monte Carlo temperature scan with the model's ground state and spin waves (2 spins and 396 couplings per cell, supercells of some thousands of spins): 3.8 min on 2 vCPUs (AMD EPYC).", "Together these used 1.7 vCPU-hours."]}}